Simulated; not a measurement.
{"formula": "Na3SbO4", "space_group": "P2/c", "property": "Seebeck coefficient against doping and temperature", "of": {"carriers": "holes"}, "method": {"name": "Boltzmann equation at a constant relaxation time, on r²SCAN's bands with spin–orbit coupling", "program": "The DFT code and BoltzTraP2 26.3.1", "known_error": "In our only tests with gaps over 1 eV in r²SCAN, on three oxides and TiCoSb, whose gaps reach 2.2 eV, it fell short of all 14 measured coefficients, typically by a third."}, "notes": ["BoltzTraP2 interpolated the bands from 210 k-points that symmetry leaves distinct, and misses further points near the edges by about 1 meV.", "Each mass is that of one parabolic band with as many holes and the same conductivity or Seebeck coefficient.", "While one sign of carrier conducts, the coefficient depends on how the relaxation time changes with energy, and not on its length. The second set of values has scattering in proportion to the density of states, which in doped crystals missed measurements by more, nearly always falling short, and sometimes had the wrong sign.", "Doping only moves the Fermi level in the static crystal's bands, which is crude at 10²¹ per cm³. Phonon drag and polarons are left out, and whether the crystal can be so doped or so heated isn't calculated.", "The remaining notes are on the crystal's structure and ground state.", "The gap in r²SCAN is typically 20 to 30% too narrow, by our tests."], "caution": "Some of these results are doubtful; see the notes after them.", "values": {"net_doping_per_cm3": [1e+18, 1e+19, 1e+20, 1e+21], "seebeck_coefficient_microvolt_per_K": {"300 K": [820, 622, 423, 224], "600 K": [851, 653, 454, 254], "900 K": [873, 674, 476, 276]}, "seebeck_coefficient_with_scattering_by_density_of_states_microvolt_per_K": {"300 K": [789, 591, 394, 206], "600 K": [847, 649, 451, 252], "900 K": [875, 677, 479, 280]}, "seebeck_coefficient_by_axis_microvolt_per_K": {"best conducting": {"300 K": [822, 624, 426, 226], "600 K": [846, 648, 449, 248], "900 K": [857, 659, 460, 259]}, "second": {"300 K": [794, 596, 399, 206], "600 K": [887, 689, 491, 296], "900 K": [956, 758, 560, 365]}, "third": {"300 K": [825, 627, 429, 233], "600 K": [918, 721, 523, 328], "900 K": [988, 791, 593, 396]}}, "conductivity_over_relaxation_time_1e18_per_ohm_m_s": {"300 K": [0.0038, 0.038, 0.37, 3.6], "600 K": [0.0026, 0.026, 0.26, 2.5], "900 K": [0.002, 0.02, 0.2, 1.9]}, "conductivity_over_relaxation_time_by_axis_1e18_per_ohm_m_s": {"best conducting": {"300 K": [0.01, 0.1, 1.0, 9.9], "600 K": [0.0071, 0.071, 0.71, 6.8], "900 K": [0.0051, 0.051, 0.5, 4.8]}, "second": {"300 K": [0.00089, 0.0089, 0.088, 0.79], "600 K": [0.00063, 0.0063, 0.063, 0.61], "900 K": [0.00063, 0.0063, 0.063, 0.62]}, "third": {"300 K": [0.00022, 0.0022, 0.022, 0.21], "600 K": [0.0002, 0.002, 0.02, 0.19], "900 K": [0.00023, 0.0023, 0.023, 0.23]}}, "fermi_level_below_the_valence_band_top_eV": {"300 K": [-0.19, -0.13, -0.07, -0.01], "600 K": [-0.43, -0.31, -0.19, -0.07], "900 K": [-0.68, -0.5, -0.32, -0.14]}, "conductivity_mass_in_electron_masses": {"300 K": [7.5, 7.5, 7.5, 7.8], "600 K": [11, 11, 11, 11], "900 K": [14, 14, 14, 15]}, "seebeck_mass_in_electron_masses": {"300 K": [13, 13, 12, 12], "600 K": [8.0, 8.0, 7.9, 7.5], "900 K": [6.3, 6.3, 6.3, 6.0]}, "highest_power_factor_over_relaxation_time_1e10_W_per_m_K2_s": {"300 K": 18, "600 K": 16, "900 K": 14}, "doping_at_that_power_factor_per_cm3": {"300 K": 1e+21, "600 K": 1e+21, "900 K": 1e+21}, "seebeck_coefficient_at_that_power_factor_microvolt_per_K": {"300 K": 224, "600 K": 254, "900 K": 276}, "gap_of_these_bands_eV": 3.08}, "structure": {"cell": {"a": 5.772, "b": 6.566, "c": 5.427, "beta": 109.46}, "sites": [["Na", "2e", 0, 0.1018, 0.25], ["Na", "2e", 0, 0.6249, 0.25], ["Na", "2f", 0.5, 0.8851, 0.25], ["Sb", "2f", 0.5, 0.3684, 0.25], ["O", "4g", 0.2723, 0.1667, 0.0409], ["O", "4g", 0.3036, 0.4032, 0.5009]], "relaxed_in": "r²SCAN", "starting_structure": "a measured one from the Crystallography Open Database"}, "ground_state": {"method": "r²SCAN", "program": "dft", "energy_above_hull_meV_per_atom": 0, "magnetic_order": "none"}, "notes_on_the_results": {"notes": ["The holes are so heavy that they may hop rather than move in bands, which the calculation assumes.", "The bands have a gap of 3.08 eV, against a gap of 3.07 eV without spin–orbit coupling.", "Within 0.3 eV of their top, the valence bands have maxima at Γ (one valley), at the zone-boundary point k = (0.5, 0, −0.5) (one valley, 0.02 eV lower) and at a point near k = (0.31, 0.5, −0.25) (2 valleys, 0.21 eV lower). Here k is in the reciprocal axes of the conventional cell. Valleys with a barrier of under 15 meV between them count as one.", "The values without an axis are for grains of all orientations side by side. In so low a symmetry the axes are the conductivity's principal ones, which are found anew at each doping and temperature. It can conduct under 5% as well along the third as it does at best, so the coefficient there is of little use.", "The highest power factor is sought among the dopings of 10¹⁷ to 10²¹ per cm³ that give the coefficient the carriers' own sign, and leave the Fermi level within 0.5 eV of the gap. At 300, 600 and 900 K it is still rising at one of those limits."]}, "run_times": {"this_property": ["r²SCAN+SOC single point with band energies, 3 runs (16 atoms, 48 k-points): from 13 s (bands at 46 k-points) to 23 s (bands at 133 k-points) on 16 vCPUs (AMD EPYC), summing to 52 s.", "BoltzTraP2, band interpolation and Boltzmann transport (16 atoms, 13 bands, 210 irreducible k-points): 7 s on 4 vCPUs (Intel Xeon).", "BoltzTraP2, band interpolation and search for valleys (16 atoms, 13 bands, 210 irreducible k-points): 3 s on 4 vCPUs (Intel Xeon).", "Together these used 15 vCPU-minutes."]}}